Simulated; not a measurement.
{"formula": "NaVO2(IO3)2·H2O", "space_group": "P2_1", "property": "effective masses", "method": {"name": "r²SCAN+rVV10 without spin–orbit coupling or phonons, as the bare bands' conductivity masses, averaged over each edge's carriers at 300 K", "program": "The DFT code and BoltzTraP2 26.3.1"}, "notes": ["The layers lie in the ab plane.", "A carrier's mass is the harmonic mean over directions.", "The distance to the next band is the least at one k-point, among the states within 0.1 eV of the edge.", "A density-of-states mass gives the effective density of states at 300 K, and can lie under the conductivity mass where a band isn't parabolic.", "Values are capped at 50 mₑ. A heavier mass is only rough, and the interpolation's noise can make it far too light.", "Coordinates of k are in the reciprocal axes of the conventional cell.", "The remaining notes are on the crystal's structure and ground state.", "In a chromate or an alkali metal's vanadate, the gap in r²SCAN+rVV10 can be too wide, as four were by 15 to 23% in our tests."], "caution": "Some of these results are doubtful; see the notes after them.", "values": {"electron_mass_mₑ": 5.0, "electron_masses_by_direction_mₑ": {"along c": 2.9, "along b": 4.0, "normal to the bc plane": "over 50"}, "electron_mass_within_layers_mₑ": 6.7, "electron_density_of_states_mass_mₑ": 9.7, "effective_density_of_conduction_states_at_300_K_per_cm3": 7.6e+20, "conduction_bottom_at": "zone-boundary point k = (0.5, 0.5, −0.5)", "distance_to_the_next_conduction_band_eV": 0.0, "hole_mass_mₑ": 11, "hole_masses_by_direction_mₑ": {"along b": 7.0, "at 5° from [101]": 10, "at 6° from [10−1]": 31}, "hole_mass_within_layers_mₑ": 10, "hole_density_of_states_mass_mₑ": 8.8, "effective_density_of_valence_states_at_300_K_per_cm3": 6.6e+20, "valence_top_at": "zone-boundary point k = (0, 0, 0.5)", "distance_to_the_next_valence_band_eV": 0.04}, "structure": {"cell": {"a": 8.95, "b": 5.051, "c": 9.108, "beta": 111.42}, "sites": [["Na", "2a", 0.0377, 0, 0.3204], ["V", "2a", 0.2731, 0.4774, 0.618], ["H", "2a", 0.0308, 0.4776, 0.1634], ["H", "2a", 0.1178, 0.2922, 0.0835], ["I", "2a", 0.324, 0.0665, 0.9385], ["I", "2a", 0.3729, 0.6463, 0.3114], ["O", "2a", 0.1176, 0.3446, 0.1868], ["O", "2a", 0.1187, 0.2928, 0.5336], ["O", "2a", 0.1227, 0.2002, 0.8806], ["O", "2a", 0.2174, 0.7008, 0.7181], ["O", "2a", 0.2487, 0.8493, 0.1523], ["O", "2a", 0.2558, 0.713, 0.4388], ["O", "2a", 0.3909, 0.2371, 0.7877], ["O", "2a", 0.4242, 0.3062, 0.0888], ["O", "2a", 0.479, 0.4078, 0.5813]], "relaxed_in": "r²SCAN+rVV10", "starting_structure": "a calculated one from the Materials Project"}, "ground_state": {"method": "r²SCAN+rVV10", "program": "dft", "energy_above_hull_meV_per_atom": 0, "magnetic_order": "none"}, "notes_on_the_results": {"notes": ["Electrons, whose edge lies at the zone-boundary point k = (0.5, 0.5, −0.5): 2.89 mₑ along c, 4.02 along b and over 370 normal to the bc plane, with a harmonic mean of 5.02. Within the layers the mass runs from 4.02 mₑ along b to 20.6 along a, with a harmonic mean of 6.73. Their density-of-states mass, with all bands and valleys, is 9.73 mₑ. Two bands meet at the edge."], "on_the_method": {"known_error": "We have no test on bands as narrow as its electrons' and holes', whose masses depend strongly on the functional, and whose real carriers often hop as small polarons."}}, "run_times": {"this_property": ["r²SCAN+rVV10 single point with band energies, 6 runs (30 atoms, 32 k-points): from 11 s (bands at 1 k-point) to 97 s (bands at 320 k-points) on 16 vCPUs (AMD EPYC), summing to 4.6 min.", "BoltzTraP2, band interpolation and Boltzmann transport (30 atoms, 8 bands, 316 irreducible k-points): 5 s on 4 vCPUs (AMD EPYC).", "Together these used 74 vCPU-minutes."]}}